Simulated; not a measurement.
{"formula": "KNa3FeH6", "space_group": "R-3m", "property": "effective masses", "method": {"name": "r²SCAN without spin–orbit coupling or phonons, as the bare bands' conductivity masses, averaged over each edge's carriers at 300 K", "program": "The DFT code and BoltzTraP2 26.3.1"}, "notes": ["A carrier's mass is the harmonic mean over directions.", "The distance to the next band is the least at one k-point, among the states within 0.1 eV of the edge.", "Values are capped at 50 mₑ. A heavier mass is only rough, and the interpolation's noise can make it far too light.", "Coordinates of k are in the reciprocal axes of the conventional cell.", "The remaining notes are on the crystal's structure and ground state.", "The gap in r²SCAN is typically 20 to 30% too narrow, by our tests.", "r²SCAN puts the magnetic metals Cr, Fe and Co too low in energy beside many of their compounds, so this crystal's energy above the hull may be too high."], "caution": "Some of these results are doubtful; see the notes after them.", "structure": {"cell": {"a": 8.938, "c": 6.77}, "sites": [["K", "3a", 0, 0, 0], ["Na", "9e", 0.5, 0, 0], ["Fe", "3b", 0, 0, 0.5], ["H", "18h", 0.0875, 0.9125, 0.6401]], "relaxed_in": "r²SCAN", "starting_structure": "a calculated one, made by putting other elements into a structure from the Materials Project or the Crystallography Open Database and relaxing it with the learned potential PET-OMat"}, "values": {"electron_mass_mₑ": 0.49, "electron_masses_by_direction_mₑ": {"in the ab plane": 0.45, "along c": 0.57}, "electron_density_of_states_mass_mₑ": 0.47, "effective_density_of_conduction_states_at_300_K_per_cm3": 8.2e+18, "conduction_bottom_at": "Γ", "distance_to_the_next_conduction_band_eV": 1.12, "hole_mass_mₑ": 12, "hole_masses_by_direction_mₑ": {"in the ab plane": "over 50", "along c": 4.6}, "hole_density_of_states_mass_mₑ": 25, "effective_density_of_valence_states_at_300_K_per_cm3": 3.2e+21, "valence_top_at": "zone-boundary point k = (0.5, 0, 0.5)", "distance_to_the_next_valence_band_eV": 0.0}, "ground_state": {"method": "r²SCAN", "program": "dft", "energy_above_hull_meV_per_atom": 38, "magnetic_order": "none"}, "notes_on_the_results": {"notes": ["Holes, whose edge lies at the zone-boundary point k = (0.5, 0, 0.5): 74 mₑ in the ab plane and 4.58 along c, with a harmonic mean of 12.2. Their density-of-states mass, with all bands and valleys, is 25.4 mₑ. At the edge's own wavevector, the next band lies 0.13 eV lower. Among the states within 0.1 eV of the edge, that vertical distance falls to zero.", "The gap of these bands, 1.27 eV, is well under HSE06's with spin–orbit coupling, 2.68, but HSE06 can overstate the gaps of such compounds, so either may be the nearer."], "on_the_method": {"known_error": "We have no test on bands as narrow as its holes', whose masses depend strongly on the functional, and whose real carriers often hop as small polarons."}}, "run_times": {"this_property": ["r²SCAN single point with band energies, 2 runs (11 atoms, 4×4×4 k-mesh): 11 s (bands at 56 k-points) and 13 s (bands at 52 k-points) on 4 vCPUs (Intel Xeon).", "r²SCAN single point with band energies, 3 runs (11 atoms, 4×4×4 k-mesh): from 7 s to 8 s (both of those: bands at 320 k-points) on 16 vCPUs (Intel Xeon), summing to 23 s.", "BoltzTraP2, band interpolation and Boltzmann transport (11 atoms, 5 bands, 350 irreducible k-points): 6 s on 4 vCPUs (AMD EPYC).", "Together these used 8.1 vCPU-minutes."]}}